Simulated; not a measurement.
{"formula": "Pb3GeBr6Cl2", "space_group": "C2/m", "property": "spin–orbit splittings at the band edges", "method": {"name": "r²SCAN with spin–orbit coupling", "program": "dft", "known_error": "In our tests on 11 semiconductors with no atom heavier than tellurium, r²SCAN's split-off energies were typically 5% under the measured ones (in Carrier and Wei, arXiv:cond-mat/0403409), while its gaps are usually too narrow, and its spin splittings have had only one test against measurement (Sakano et al., arXiv:1205.3005)."}, "notes": ["The bands, and so the gap, were made self-consistent with spin–orbit coupling, with no atom moved.", "The crystal has an inversion, which with time reversal keeps every level twofold, so no band's spins are split.", "Coordinates of k are in the reciprocal axes of the conventional cell.", "The remaining notes are on the crystal's structure and ground state.", "Without spin–orbit coupling, the gap in r²SCAN+rVV10 of a halide of Tl or Pb is typically about 10% too narrow.", "With spin–orbit coupling a gap in r²SCAN+rVV10 is usually too narrow, so it needn't be nearer the real one than the gap without."], "structure": {"cell": {"a": 14.52, "b": 8.512, "c": 6.453, "beta": 92.6}, "sites": [["Pb", "2a", 0, 0, 0], ["Pb", "4f", 0.25, 0.25, 0.5], ["Ge", "2d", 0, 0.5, 0.5], ["Br", "4i", 0.3481, 0, 0.7582], ["Br", "8j", 0.0809, 0.2638, 0.7528], ["Cl", "4i", 0.1714, 0, 0.2441]], "relaxed_in": "r²SCAN+rVV10", "starting_structure": "a calculated one from the Alexandria database"}, "values": {"r²SCAN_gap_without_the_coupling_eV": 2.45, "r²SCAN_gap_with_the_coupling_eV": 1.97, "valence_top_at": "near k = (0.81, 0, 0.04)", "conduction_bottom_at": "Γ", "valence_spin_splitting_meV": 0, "valence_spin_splitting_coefficient_α_eV_Å": 0, "conduction_spin_splitting_meV": 0, "conduction_spin_splitting_coefficient_α_eV_Å": 0}, "ground_state": {"method": "r²SCAN+rVV10", "program": "dft", "energy_above_hull_meV_per_atom": 68, "magnetic_order": "none"}, "notes_on_the_results": {"notes": ["Without the coupling, the conduction edge at Γ has three levels within 423 meV. With it, the second pair of levels there lies 526 meV higher than the first, and the third 723 meV higher. The closest fit to one threefold level has a split-off energy of 496 meV. That doesn't count as a value, since levels so far apart may be unrelated, and fit by chance.", "Without the coupling, the valence edge isn't a threefold level that lies clear of the other bands, so it gets no split-off energy."]}, "run_times": {"this_property": ["r²SCAN single point, 2 runs (12 atoms): 14 s (24 k-points) and 29 s (96 k-points) on 4 vCPUs (Intel Xeon).", "r²SCAN single point with band energies (12 atoms, 24 k-points, bands at 76 k-points): 9 s on 16 vCPUs (Intel Xeon).", "r²SCAN single point with band energies (12 atoms, 24 k-points, bands at 22 k-points): 24 s on 4 vCPUs (Intel Xeon).", "r²SCAN+SOC single point with band energies (12 atoms, 24 k-points, with a search for the band edges over many further k-points): 23 s on 16 vCPUs (Intel Xeon).", "Together these used 13 vCPU-minutes."]}}